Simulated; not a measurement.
{"formula": "FeSe", "space_group": "P-1", "property": "relaxed structure and ground state", "method": {"name": "BEEF-vdW", "program": "VASP 6.6.1", "in_general": "The crystal is relaxed with density functional theory in VASP, a plane-wave PAW code, using BEEF-vdW, a nonlocal van der Waals functional that was trained on molecules, solids and surfaces, with spin. DFT starts from a learned potential's guess (PET-MAD or PET-OMat) where that lies near the starting structure, and from the starting structure too where the guess goes far. A few collinear magnetic orders are tried wherever a moment survives, and the relaxation keeps the starting symmetry unless such an order lowers it. All this is at 0 K, for perfectly ordered crystals, without zero-point energy, spin–orbit coupling or a Hubbard U. VASP gives the energies, forces and stresses, and our own optimiser moves the atoms and the cell, with the stress corrected for the finite cutoff."}, "values": {"volume_Å3_per_atom": 22.61, "density_g_per_cm3": 4.95, "formation_energy_eV_per_atom": -0.281, "band_gap_eV": 0.11, "least_direct_gap_eV": 0.11, "magnetic_order": "antiferromagnetic", "net_spin_moment_μB_per_formula_unit": 0.0, "largest_atomic_spin_moment_μB": 2.72}, "structure": {"cell": {"a": 3.843, "b": 6.194, "c": 7.601, "alpha": 89.7, "beta": 89.39, "gamma": 88.67}, "sites": [["Fe", "2i", 0.2328, 0.4885, 0.1184], ["Fe", "2i", 0.2506, 0.5049, 0.6326], ["Se", "2i", 0.24, 0.7322, 0.3719], ["Se", "2i", 0.2753, 0.7558, 0.8772]], "relaxed_in": "BEEF-vdW", "starting_structure": "a measured one from the Crystallography Open Database", "before_relaxation": {"space_group": "P4/nmm", "origin_choice": 2, "cell": {"a": 3.774, "c": 5.522}, "sites": [["Fe", "2a", 0.75, 0.25, 0], ["Se", "2c", 0.25, 0.25, 0.2653]]}}, "measured": ["The calculation began from the structure of COD 4002152 (Greenfield et al., Chemistry of Materials, 2014, doi:10.1021/cm5041612)."], "notes_on_the_results": {"notes": ["Relaxed FeSe: space group P-1, 8 atoms in the primitive cell, 22.61 Å³ per atom, 4.95 g/cm³", "The crystal began in space group P4/nmm with 4 atoms in the primitive cell, and lost some of that symmetry.", "Neighbours: Fe1 has 4 Se at 2.39 to 2.50 Å and 4 Fe at 2.55 to 2.76 Å [FeSe₄ tetrahedron, angles 100 to 118°]. Fe2 has 4 Se (3 at 2.42 and 1 at 2.43 Å) and 4 Fe at 2.64 to 2.81 Å [FeSe₄ tetrahedron, angles 105 to 117°]. Se1 has 4 Fe (3 at 2.42 and 1 at 2.45 Å). Se2 has 4 Fe at 2.39 to 2.50 Å.", "The strongest bonds, judged by their lengths, form layers, and the shortest contact between those is Se–Se at 4.00 Å.", "DFT ends in this structure from the starting structure.", "Formation energy: −0.281 eV per atom, from ferromagnetic bcc Fe (space group Im-3m) and trigonal Se (space group P3_121).", "Magnetism: antiferromagnetic, with no net moment. Spins are parallel out to 2.64 Å, and opposed in all of the Fe1–Fe1 pairs at 2.72 Å and in all of the Fe1–Fe2 pairs at 2.76 Å. The moments within atomic spheres, whose radii are about 0.4 of each atom's shortest bond and so grow with it, are Fe2 ±2.71, Fe1 ±2.72, Se2 ±0.05 μB.", "This is the lowest state found from 32 collinear starts. On one structure from earlier in the search, far from the final one, rougher runs with fewer k-points give the states these energies in meV per Fe, by the share of Fe–Fe pairs that are opposed: half at 2.70 Å, all at 3.82 Å and none at 6.19 Å, −310; half at 2.70 Å, all at 3.82 Å and all at 6.19 Å, −309; this order (half at 2.70 Å, 3/4 at 3.82 Å and all at 6.19 Å), −292; half at 2.70 Å, half at 3.82 Å and all at 6.19 Å, −240; all at 2.70 Å, none at 3.82 Å and all at 6.19 Å, −230; parallel, 0. With each relaxed and with the full k-points, this state lies 196 meV per Fe below parallel spins. The order that is lowest in the list ends 1.5 meV per Fe above this one. The list leaves out further states, from −230 up.", "Band gap (BEEF-vdW): 0.11 eV, direct. That is in the zone of the magnetic cell, which is twice as large as the crystal's primitive cell and folds its bands."]}, "run_times": {"this_calculation": ["VASP, BEEF-vdW single point, with its SCF unconverged, 2 runs (4 atoms, 75 k-points, spin-polarised, light settings): 8.9 to 13 min each on 16 vCPUs.", "VASP, check of an input that wasn't run, unfinished: 1 s on 16 vCPUs (AMD EPYC).", "VASP, BEEF-vdW single point, 37 runs (light settings): from 27 s (4 atoms, 294 k-points, spin-polarised) to 19 min (8 atoms, 144 k-points, spin-polarised) on 16 vCPUs, summing to 59 min.", "VASP, BEEF-vdW single point, 6 runs (16 atoms, spin-polarised, light settings): from 4.3 min (96 k-points) to 9.4 min (128 k-points) on 32 vCPUs, summing to 37 min.", "The learned potential PET-OMat, finite-difference Hessian to precondition DFT's relaxation, 21 runs: from 7 s to 14 s (both of those: 4 atoms) on 4 vCPUs, summing to 3.3 min.", "VASP, BEEF-vdW relaxation, 18 runs: from 1.7 min (4 atoms, 100 k-points, spin-polarised, 4 steps) to 39 min (8 atoms, 144 k-points, spin-polarised, 9 steps) on 16 vCPUs, summing to 3.4 h.", "VASP, BEEF-vdW relaxation, 3 runs (16 atoms, spin-polarised): from 14 min (4×4×4 k-mesh, 3 steps) to 60 min (105 k-points, 10 steps) on 32 vCPUs, summing to 97 min.", "VASP, BEEF-vdW single point with band energies (16 atoms, 4×4×4 k-mesh, bands at 284 k-points, spin-polarised): 38 min on 32 vCPUs (Intel Xeon).", "Together these used 168 vCPU-hours."]}}